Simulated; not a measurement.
{"material": "amorphous Hf₀.₇Ta₀.₃O₁.₃₁N₀.₅₆ on monolayer MoS₂", "family": "amorphous insulators on monolayer channels", "design": {"channel": "MoS2", "host": "Hf", "guest": "Ta", "share": 0.3, "nitrogen": 0.3}, "what": "band alignment of amorphous Hf₀.₇Ta₀.₃O₁.₃₁N₀.₅₆ and monolayer MoS₂, as the mean of 16 stacks", "method": "A stack is periodic, with one perfect trigonal prismatic sheet of 12 formula units between the two faces of a film of the insulator. The film was melted and quenched alone by the learned potential PET-MAD, with every mass set to 25 u, and four hydrogens on each face, which extra anions balance (two H₂O in an oxide). Restraints kept it within 21 Å, the anions apart, and each hydrogen on an anion near its face. That potential, with D3's dispersion, laid the sheet on the film and set the stack's height. Then r²SCAN+rVV10 relaxed its atoms for up to about eight steps at Γ, and r²SCAN at one other k-point lined up the sheet and the film's middle by the potentials at their atoms. The insulator's edges are medians over 6 cells of the glass alone, which PET-MAD quenched and r²SCAN relaxed. They are from PBE0 with 1/ε∞ of exact exchange, in one snapshot of PET-MAD's zero-point and 300 K vibrations. The sheet is cut from the 2H crystal, as r²SCAN+rVV10 relaxes that. Its edges are the free sheet's in HSE06, each moved as spin–orbit coupling moves r²SCAN's. The code is our DFT code, but for the crystal, the spin–orbit shifts and the glass's ε∞, which are VASP's. The optical permittivity is from r²SCAN in VASP.", "check_against_measurements": {"summary": "This method failed its check, against 20 barriers for holes by photoemission on MoS₂ and WS₂ of one or more layers. A change of insulator was 1.31 eV off (root mean square), where 0.5 was allowed and predicting no change gives 1.28. The values were 1.0 eV off, and the worst, one each of TiO₂ and ZnO, 2.5 eV. Three changes of channel on silica were 0.95 eV off, against 0.57. Six conduction edges by internal photoemission were from 0.4 eV too low to 1.4 eV too high. These figures are from before hydrogen was tethered to the anions in the melt. The channel's gap, which the barrier for electrons subtracts, is unchecked, as are the density, the permittivity and the bonds.", "properties": {}}, "caveats": ["The barriers rest on the dipoles of the film's faces, which the potential and the assumed amount of hydrogen set, and the standard errors leave that out. The potential feels no long-range field, and nothing keeps a film unpolarised. So a stack's barriers are for the film's middle, between faces whose own can differ by 2 eV. An insulator that is grown on a sheet may meet it quite differently, and its screening of the sheet's gap isn't included.", "A stack has a gap if r²SCAN gives it over 0.3 eV at its one k-point. The others are averaged in, and the mean is unsound if they are the majority.", "By our own rule, a cell is partly crystallised if its cations' strongest Bragg peak is over half a perfect crystal's. Glassy ones have 0.15 to 0.4 of it, and some lie between.", "The hybrid's gaps of these glasses can miss those of real films by about 2 eV either way. Silica's is 9.9 eV against a measured 8.9 (Afanas'ev and Stesmans, 2000).", "The quick quench leaves defects in some films, such as molecules of water, or silicon with under four anions."], "against_photoemission": "This very pair wasn't compared. In the check's HfO₂ on multilayer MoS₂, the barrier for holes is 0.19 eV above the median of 2 series of measurements (whose values span 0.2 eV). Nitrogen moves the valence edge, and this design may miss by another amount.", "percent_of_stacks_with_a_gap": 100.0, "channel_gap_ev": 2.088, "values": {"electron_barrier_ev": 1.289, "hole_barrier_ev": 0.604, "insulator_gap_ev": 3.981, "density_g_cm3": 9.313, "optical_permittivity": 5.292}, "standard_errors_of_sampling": {"electron_barrier_ev": 0.104, "hole_barrier_ev": 0.073, "insulator_gap_ev": 0.068, "density_g_cm3": 0.1, "optical_permittivity": 0.096}, "standard_deviation_between_stacks_ev": 0.25, "with_the_glass_edges_from": {"r2scan": {"electron_barrier_ev": 0.785, "hole_barrier_ev": 0.075}, "hse06": {"electron_barrier_ev": 1.098, "hole_barrier_ev": 0.56}, "dielectric_dependent_pbe0_at_rest": {"electron_barrier_ev": 1.291, "hole_barrier_ev": 0.641}}, "partly_crystallised_but_counted_with_the_rest": {"stacks": "0 of 16", "cells_of_the_glass": "0 of 6"}, "estimate_for_four_sheets": {"how": "No such stack was calculated. Four free sheets' edges are placed by the potentials at their outermost sheet's atoms, in the monolayer's line-up. They are from a 6×6 k-mesh, which can widen the gap by about 0.1 eV.", "electron_barrier_ev": 1.297, "hole_barrier_ev": 1.144, "channel_gap_ev": 1.541}, "definitions": "The barrier for holes is the channel's valence edge less the insulator's, and that for electrons is the insulator's conduction edge less the channel's. By our own rule, the glass's valence edge passes over one filled level for every 20 anions, which in oxides usually puts it 0.2 to 0.7 eV under the highest, and with nitrogen can put it further. Its conduction edge passes over up to as many empty levels that are spread over fewer than ten atoms.", "run_times": ["r²SCAN and HSE06 on the channel in our DFT code, 2 runs (3 to 12 atoms): 8 to 30 s each on 16 vCPUs (AMD EPYC, Intel Xeon).", "melt, quench and vibrations of the glass with PET-MAD, 6 runs (106 atoms): 1,118 to 2,559 s each on 4 vCPUs (AMD EPYC, Intel Xeon).", "r²SCAN relaxation of the glass in our DFT code, 6 runs (106 atoms): 169 to 480 s each on 16 vCPUs (AMD EPYC).", "levels of the glass in our DFT code, once with HSE06 and twice with dielectric-dependent PBE0, 6 runs (106 atoms): 411 to 628 s each on 16 vCPUs (AMD EPYC).", "melt and quench of the film with PET-MAD, 16 runs (126 atoms): 1,849 to 2,715 s each on 4 vCPUs (AMD EPYC).", "relaxation of the sheet on the film with PET-MAD and D3, 16 runs (162 atoms): 341 to 681 s each on 4 vCPUs (AMD EPYC, Intel Xeon).", "r²SCAN+rVV10 relaxation of the stack in our DFT code, 16 runs (162 atoms): 91 to 191 s each on 16 vCPUs (AMD EPYC)."]}